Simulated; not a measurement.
{"formula": "Mn4SiO4(TeO3)Cl2", "space_group": "P2_1/m", "property": "one free layer's structure and bands, and the energy to peel it off the crystal", "method": {"name": "r²SCAN+U+rVV10 (U = 1.7 eV on Mn), with HSE06 for the gap that is marked so", "program": "dft", "known_error": "Layers with moments or a Hubbard U are all but untested against measurement, and in our tests of r²SCAN+rVV10 on others its exfoliation energies lay within the wide scatter of measurements for three crystals and 35% under the one measurement for a fourth, the gaps of 11 monolayers were on average a fifth narrower than tunnelling spectra give on a substrate (which itself narrows them), and the ionisation energies of three dichalcogenides were within 0.15 eV of the usual values on a substrate, so that with the narrow gaps their affinities came out 0.4 to 0.6 eV too large, while wide-gap BN's ionisation energy was 1.5 eV too small. Those tests were all without HSE06."}, "notes": ["The gap is called direct or indirect in the zone of the layer's magnetic cell.", "Here k is in the reciprocal vectors of the layer's cell.", "The layer's gap and levels depend on the Hubbard U, and on the program: in our tests on three such layers, two programs' gaps differed by 0.03 to 0.5 eV.", "The layer's other figures leave out spin–orbit coupling.", "The free layer keeps the order of spins that it has within the crystal, and no other was tried.", "The crystal's spins or orbitals distort it. The bulk structure given here averages that out, but the layer keeps it, and its strain and contacts are counted from the distorted crystal.", "The shortest contact between the crystal's layers is Te–Cl.", "The layer was relaxed with about 14 Å of vacuum between its images, keeping its symmetry, and wasn't tested for distortions or unstable vibrations. Its cell is converged to about 0.3% by its stress, with any steps made between relaxations in fixed cells.", "The space group and the ground state are the bulk crystal's, as are the sizes of the errors in the later notes, though their warnings about the method hold for the layer too.", "The remaining notes are on the crystal's structure and ground state.", "In our tests on oxides of divalent Mn or Ni, the gap in r²SCAN with a U was mostly too narrow, by up to 1.8 eV.", "r²SCAN+U+rVV10 can choose the wrong magnetic order, or give one to a crystal that really has none."], "caution": "Some of these results are doubtful; see the notes after them.", "structure": {"free_layer": {"layer_group_in_its_standard_setting": "p-1", "cell": {"a": 5.474, "b": 12.66, "gamma": 90.37}, "columns": ["element", "x", "y", "height_Å", "moment_within_its_sphere_μB"], "atoms": [["Mn", 0.0516, 0.3766, -4.298, 4.11], ["Mn", 0.0516, 0.8766, -4.298, -4.11], ["Mn", 0.172, 0.1237, -2.094, 4.21], ["Mn", 0.172, 0.6237, -2.094, -4.21], ["Mn", 0.6591, 0.2543, -1.894, -4.06], ["Mn", 0.6591, 0.7543, -1.894, 4.06], ["Mn", 0.6631, 0.4957, -1.735, 4.08], ["Mn", 0.6631, 0.9957, -1.735, -4.08], ["Mn", 0.3369, 0.0043, 1.735, 4.08], ["Mn", 0.3369, 0.5043, 1.735, -4.08], ["Mn", 0.3409, 0.2457, 1.894, -4.06], ["Mn", 0.3409, 0.7457, 1.894, 4.06], ["Mn", 0.828, 0.3763, 2.094, 4.21], ["Mn", 0.828, 0.8763, 2.094, -4.21], ["Mn", 0.9484, 0.1234, 4.298, 4.11], ["Mn", 0.9484, 0.6234, 4.298, -4.11], ["Si", 0.1651, 0.3722, -0.758, 0.0], ["Si", 0.1651, 0.8722, -0.758, 0.0], ["Si", 0.8349, 0.1278, 0.758, 0.0], ["Si", 0.8349, 0.6278, 0.758, 0.0], ["O", 0.9566, 0.225, -3.717, 0.01], ["O", 0.9566, 0.7249, -3.717, -0.01], ["O", 0.9459, 0.0208, -3.438, -0.03], ["O", 0.9459, 0.5208, -3.438, 0.03], ["O", 0.527, 0.1228, -3.143, -0.01], ["O", 0.527, 0.6228, -3.143, 0.01], ["O", 0.8891, 0.3724, -1.359, 0.0], ["O", 0.8891, 0.8724, -1.359, 0.0], ["O", 0.3066, 0.2663, -1.246, -0.01], ["O", 0.3066, 0.7663, -1.246, 0.01], ["O", 0.3055, 0.4817, -1.174, 0.0], ["O", 0.3055, 0.9817, -1.174, 0.0], ["O", 0.8437, 0.1289, -0.89, -0.04], ["O", 0.8437, 0.6289, -0.89, 0.04], ["O", 0.1563, 0.3711, 0.89, -0.04], ["O", 0.1563, 0.8711, 0.89, 0.04], ["O", 0.6945, 0.0183, 1.174, 0.0], ["O", 0.6945, 0.5183, 1.174, 0.0], ["O", 0.6934, 0.2337, 1.246, -0.01], ["O", 0.6934, 0.7337, 1.246, 0.01], ["O", 0.1109, 0.1276, 1.359, 0.0], ["O", 0.1109, 0.6276, 1.359, 0.0], ["O", 0.4731, 0.3772, 3.143, -0.01], ["O", 0.4731, 0.8772, 3.143, 0.01], ["O", 0.0541, 0.4792, 3.438, -0.03], ["O", 0.0541, 0.9792, 3.438, 0.03], ["O", 0.0435, 0.2751, 3.717, 0.01], ["O", 0.0435, 0.7751, 3.717, -0.01], ["Te", 0.7663, 0.1157, -4.523, 0.0], ["Te", 0.7663, 0.6157, -4.523, 0.0], ["Te", 0.2337, 0.3843, 4.523, 0.0], ["Te", 0.2337, 0.8843, 4.523, 0.0], ["Cl", 0.9963, 0.4539, -6.4, 0.04], ["Cl", 0.9963, 0.9539, -6.4, -0.04], ["Cl", 0.4968, 0.372, -4.059, 0.03], ["Cl", 0.4968, 0.872, -4.059, -0.03], ["Cl", 0.5032, 0.128, 4.059, 0.03], ["Cl", 0.5032, 0.628, 4.059, -0.03], ["Cl", 0.0037, 0.0461, 6.4, 0.04], ["Cl", 0.0037, 0.5461, 6.4, -0.04]], "relaxed_in": "r²SCAN+U+rVV10 (U = 1.7 eV on Mn)"}, "bulk_crystal": {"cell": {"a": 5.489, "b": 6.384, "c": 12.568, "beta": 94.25}, "sites": [["Mn", "2e", 0.0122, 0.25, 0.3313], ["Mn", "2e", 0.1446, 0.25, 0.8321], ["Mn", "4f", 0.3627, 0.0066, 0.1426], ["Si", "2e", 0.8456, 0.25, 0.0614], ["O", "2e", 0.1277, 0.25, 0.1121], ["O", "2e", 0.4844, 0.25, 0.7526], ["O", "2e", 0.8364, 0.25, 0.9302], ["O", "4f", 0.1065, 0.5446, 0.2807], ["O", "4f", 0.2895, 0.5357, 0.9036], ["Te", "2e", 0.7036, 0.25, 0.6414], ["Cl", "2e", 0.1478, 0.25, 0.5175], ["Cl", "2e", 0.5711, 0.25, 0.3254]], "relaxed_in": "r²SCAN+U+rVV10 (U = 1.7 eV on Mn)", "starting_structure": "a measured one from the Crystallography Open Database"}}, "values": {"exfoliation_energy_meV_per_Å2": 48.5, "exfoliation_energy_meV_per_atom": 57, "exfoliation_energy_without_relaxing_the_layer_meV_per_Å2": 60.7, "layer_band_gap_eV": 2.99, "layer_gap_is_direct": true, "layer_valence_top_at": "k = (0.5, 0)", "layer_conduction_bottom_at": "k = (0.5, 0)", "layer_band_gap_hse06_eV": 3.91, "layer_band_gap_with_spin_orbit_eV": 2.92, "layer_ionisation_energy_eV": 6.96, "layer_electron_affinity_eV": 3.97, "layer_magnetic_order": "antiferromagnetic", "layer_thickness_between_outermost_nuclei_Å": 12.8, "layer_strain_when_freed_percent": {"least": -1.0, "greatest": -0.1}, "layer_spacing_in_the_crystal_Å": 12.53, "shortest_contact_between_layers_Å": 2.99}, "ground_state": {"method": "r²SCAN+U+rVV10", "program": "dft", "energy_above_hull_meV_per_atom": 0, "magnetic_order": "antiferromagnetic"}, "notes_on_the_results": {"notes": ["The layer changes its shape when it's freed, with atoms moving by up to 1.0 Å.", "Where the edges lie is less sure than the gap, since other valleys may come close.", "In HSE06, by the DFT code, at the same positions and without spin–orbit coupling, the layer's gap is 3.91 eV. The crystal's gap in HSE06 is 3.75 eV.", "In the DFT code's r²SCAN+U+rVV10, the layer's gap is 2.92 eV with spin–orbit coupling and 2.99 eV without. The run with the coupling was started with the spins along the layer's normal.", "The cell given is the layer's magnetic one, with 2 times the area of its chemical cell.", "The remaining notes are on the crystal's structure and ground state.", "In its magnetic order, a distortion shifts atoms by up to 0.01 Å, which is averaged out in the structure that is given."]}, "run_times": {"this_property": ["r²SCAN+U+rVV10 single point, 12 runs (60 atoms, spin-polarised): from 33 s (10 k-points, cell with vacuum) to 48 s (30 k-points) on 16 vCPUs (AMD EPYC), summing to 7.7 min.", "r²SCAN+U+rVV10 relaxation in a fixed cell, 5 runs (60 atoms, 10 k-points, spin-polarised, cell with vacuum): from 58 s (5 steps) to 1.8 min (10 steps) on 16 vCPUs (AMD EPYC), summing to 5.8 min.", "r²SCAN+U+rVV10 single point with band energies, 5 runs (60 atoms, spin-polarised, cell with vacuum): from 57 s (6 k-points, bands at 12 k-points) to 2.4 min (10 k-points, bands at 33 k-points) on 16 vCPUs (AMD EPYC), summing to 9.2 min.", "HSE06 single point with band energies (60 atoms, 4 k-points, bands at 1 k-point, spin-polarised, cell with vacuum): 93 s on 32 vCPUs (AMD EPYC).", "HSE06 single point with band energies (60 atoms, 8 k-points, bands at 1 k-point, spin-polarised): 2.2 min on 32 vCPUs (AMD EPYC).", "r²SCAN+U+rVV10+SOC single point with band energies (60 atoms, 6 k-points, bands at 12 k-points, cell with vacuum): 4.4 min on 16 vCPUs (AMD EPYC).", "Together these used 9.2 vCPU-hours."]}}